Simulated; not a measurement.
{"formula": "Mg2Ru5GeB2", "space_group": "P4/mbm", "property": "magnetic ground state among collinear orders", "method": {"name": "r²SCAN", "program": "dft", "known_error": "On metals with no moment on V to Ni or in an f shell in our tests, it told rightly whether a magnet has a net moment or is an antiferromagnet in 4 of 7, gave moments to 7 of 18 that have no magnetic order, and made weak magnets' moments several times too large. Its competing phases and elements may have used any of our builds. Put on one zero, their energies agreed within 0.13 meV per atom in nine of ten, but about one magnetic run in fifty ended in another state."}, "notes": ["The moments are spins alone, and a site's is that within a sphere whose radius is about 0.4 of its atom's shortest bond.", "A label such as Ru1 counts that element's sites, in the structure's order."], "caution": "Some of these results are doubtful; see the notes after them.", "structure": {"cell": {"a": 9.305, "c": 2.936}, "sites": [["Mg", "4g", 0.1759, 0.6759, 0], ["Ru", "2c", 0, 0.5, 0.5], ["Ru", "8j", 0.0686, 0.2129, 0.5], ["Ge", "2a", 0, 0, 0], ["B", "4g", 0.3739, 0.8739, 0]], "relaxed_in": "r²SCAN", "starting_structure": "a calculated one from the Alexandria database"}, "values": {"magnetic_order": "antiferromagnetic", "kind_of_order_is_decided_in_this_method": false, "net_moment_μB_per_formula_unit": 0.0, "site_moments_μB": {"Ru1": [0.1, -0.1], "Ru2": [0.23, -0.23]}, "list_of_orders": [{"order": "the ground state's order (spins opposed in none of the Ru2–Ru2 pairs at 2.88 Å and half at 2.94 Å)", "energy_meV_per_magnetic_atom": -0.6}, {"order": "parallel spins", "energy_meV_per_magnetic_atom": 0}, {"order": "spins opposed in all of the Ru2–Ru2 pairs at 2.88 Å and none at 2.94 Å", "energy_meV_per_magnetic_atom": 2.2}, {"order": "spins opposed in all of the Ru2–Ru2 pairs at 2.88 Å and 1/4 at 2.94 Å (0.2 μB on only 2/5 of the Ru)", "energy_meV_per_magnetic_atom": 4.3}]}, "ground_state": {"method": "r²SCAN", "program": "dft", "energy_above_hull_meV_per_atom": 56}, "notes_on_the_results": {"notes": ["By their coarse meshes of k-points, the list's energies can be several meV off.", "The magnetic order is undecided, since the lowest states are too close to rank with confidence. One of them has a net moment of 1.8 μB per formula unit, and the values are for another. Spins are parallel out to 2.88 Å, and opposed in half of the Ru2–Ru2 pairs at 2.94 Å and in all at 4.11 Å. The spins form alternating (001) layers, 2.9 Å apart. DFT often gives a metal weak moments that the real one lacks, so this one's may not be real.", "This is the lowest state found from 78 collinear starts. The list's distances and energies, per magnetic atom, are from rougher runs with fewer k-points, on the structure relaxed from parallel spins. With the two compared states relaxed and with the full k-points, this state lies 0.9 meV per magnetic atom below parallel spins. The list leaves out further states, from +4.5 up. The atoms that count as magnetic here are 4/5 of the Ru."]}}